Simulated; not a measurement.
{"formula": "RbCuHgF6", "space_group": "Imma", "property": "magnetic ordering temperature, exchange couplings and magnons", "method": {"name": "r²SCAN fit to collinear orders' energies, with a classical Monte Carlo", "program": "The DFT code and UppASD 6.0.2", "known_error": "Our tests had too few crystals with such spins to give its error."}, "notes": ["The couplings are from the energies of collinear orders, with the relaxed crystal held. 13 runs were made, in cells of up to 36 atoms. The k-meshes have 18 to 45 points.", "The Curie–Weiss temperature is much rougher than an ordering temperature, and can have the wrong sign where couplings compete.", "With the same couplings, quantum spins S would have mean-field and Curie–Weiss temperatures (S + 1)/S times as large as these classical ones.", "The values leave out spin–orbit coupling.", "The remaining notes are on the crystal's structure and ground state.", "r²SCAN can choose the wrong magnetic order, or give one to a crystal that really has none."], "caution": "Some of these results are doubtful; see the notes after them.", "values": {"neel_temperature_K": null}, "structure": {"cell": {"a": 7.507, "b": 7.323, "c": 10.096}, "sites": [["Rb", "4e", 0, 0.25, 0.6562], ["Cu", "4a", 0, 0, 0], ["Hg", "4c", 0.25, 0.25, 0.25], ["F", "4e", 0, 0.25, 0.0445], ["F", "4e", 0, 0.25, 0.3628], ["F", "16j", 0.176, 0.0283, 0.8697]], "relaxed_in": "r²SCAN", "starting_structure": "a calculated one from the Alexandria database"}, "ground_state": {"method": "r²SCAN", "program": "dft", "energy_above_hull_meV_per_atom": 0, "magnetic_order": "antiferromagnetic"}, "notes_on_the_results": {"notes": ["This fit gave KCuF₃ five times its measured temperature, so with spins on Cu none of the figures below is given as a value.", "They are fitted to E = −Σ J e·e over pairs of unit vectors, so a positive J favours parallel spins. There are 5 couplings, out to 7.3 Å, which take in those of longer bonds. Of the couplings, 1 is too small to tell from none, and taken as none. The fit misses the energies by 0.03 meV per spin, where those energies span 110 meV per spin. The spins are Cu 2.0 μB, by the orders' net moments.", "The chief couplings in meV, each with the first atom's number of such neighbours and how their spins lie: Cu–Cu −53.9 (2 at 3.66 Å, opposed), −1.4 (4 at 6.29 Å, opposed), −0.13 (4 at 7.28 Å, parallel), −2.0 (2 at 7.32 Å, parallel).", "All of one atom's couplings add up to: Cu +109 meV. In such a sum each counts as positive where it favours this order. In the model, parallel spins lie 113 meV per spin above this order, with the structure held.", "In the model this order is stable against every small turn, so no spiral, canting or other order lies lower.", "In a classical Monte Carlo (UppASD) it orders at 118 K, against 422 K in mean field. The Curie–Weiss temperature is −456 K for these classical spins.", "Magnons, by UppASD's linear spin-wave theory without anisotropy: their band is 105 meV wide, and long waves travel at 57 km/s in the fastest direction and 14 in the slowest.", "The remaining notes are on the crystal's structure and ground state.", "Without a U, the gap in r²SCAN of a compound with moments on an open d shell can be several times too narrow."]}, "run_times": {"this_property": ["r²SCAN single point, 2 runs (18 atoms, 45 k-points, spin-polarised): 13 to 16 s each on 4 vCPUs (Intel Xeon).", "r²SCAN single point, 11 runs (36 atoms, spin-polarised): from 12 s to 26 s (both of those: 24 k-points) on 16 vCPUs, summing to 3.3 min.", "UppASD, classical Heisenberg Monte Carlo temperature scan with the model's ground state and spin waves (2 spins and 12 couplings per cell, supercells of some thousands of spins): 20 s on 16 vCPUs (AMD EPYC).", "Together these used 61 vCPU-minutes."]}}